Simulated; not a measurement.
{"material": "amorphous Ba₃₉Al₃₃Si₁₈B₁₀ oxynitride with 34% N", "nominal_atomic_percent": {"Al": 15.05, "B": 4.56, "Ba": 17.79, "N": 18.49, "O": 35.89, "Si": 8.21}, "how_its_cells_were_made": "The learned potential PET-MAD-S 1.6 cooled 6 melts of about 101 atoms (starting temperature 3900 to 4500 K) at 110 to 120 K/ps, with its pressure corrected to DFT's, to 45% of their starting temperature, and then to 300 K in a few ps. VASP, in r²SCAN+rVV10 without spin, then relaxed each glass's atoms and volume at 0 K. Springs kept the hot anions from pairing. So fast a quench leaves more disorder than a real glass has, and the composition may really crystallise or unmix.", "caution": "Some of these results are doubtful; see the notes after them.", "cell": "Number 2 of 6. One cell's values scatter about the glass's.", "atoms_in_the_cell": {"Al": 15, "B": 4, "Ba": 18, "N": 19, "O": 36, "Si": 9}, "structure": {"method": "A learned potential's quench, last relaxed in r²SCAN+rVV10 by our DFT code.", "cubic_cell_side_angstrom": 11.723, "positions_angstrom": {"Al": [[0.07, 10.68, 8.69], [3.17, 10.98, 11.34], [6.19, 11.33, 0.85], [9.72, 10.36, 6.56], [5.92, 0.61, 6.37], [2.27, 1.16, 9.43], [1.82, 0.95, 4.1], [6.46, 1.84, 3.42], [3.47, 3.82, 11.01], [0.54, 7.56, 8.64], [11.11, 2.26, 9.35], [1.59, 4.61, 8.59], [8.1, 3.54, 4.51], [11.12, 1.99, 2.43], [2.03, 5.4, 6.17]], "B": [[7.96, 9.19, 2.16], [9.92, 8.52, 3.86], [5.51, 4.64, 3.71], [7.45, 7.47, 10.54]], "Ba": [[6.55, 10.13, 9.29], [10.49, 5.9, 6.03], [0.76, 8.91, 5.43], [0.07, 8.16, 1.16], [9.84, 5.31, 9.7], [4.45, 7.86, 0.94], [3.08, 10.61, 7.24], [2.08, 4.71, 2.95], [5.64, 1.89, 9.64], [6.99, 8.76, 5.62], [4.1, 6.56, 8.74], [8.29, 2.14, 0.56], [4.35, 10.83, 3.36], [8.99, 5.82, 2.04], [5.99, 4.33, 6.82], [11.49, 11.48, 11.67], [8.87, 11.47, 3.61], [0.01, 2.12, 6.41]], "N": [[0.76, 2.55, 1.28], [0.01, 3.74, 8.52], [11.67, 5.25, 0.22], [1.36, 9.32, 8.75], [1.49, 6.32, 7.65], [0.97, 7.38, 10.48], [0.44, 0.7, 9.37], [8.5, 8.15, 10.17], [10.48, 7.52, 8.24], [1.85, 9.76, 11.7], [4.87, 5.76, 3.44], [6.33, 6.79, 10.88], [8.53, 9.57, 7.72], [3.01, 4.09, 7.14], [2.38, 5.04, 10.27], [6.94, 9.94, 1.81], [6.15, 3.53, 4.12], [9.76, 9.35, 5.0], [9.04, 8.56, 2.64]], "O": [[2.58, 2.15, 5.16], [6.88, 0.19, 11.09], [3.32, 3.17, 0.92], [6.26, 0.61, 4.66], [10.29, 3.52, 1.83], [3.27, 2.53, 9.87], [8.51, 2.94, 6.16], [4.75, 1.91, 6.75], [6.97, 4.71, 9.13], [7.79, 4.62, 11.68], [10.14, 0.73, 1.77], [5.28, 6.76, 6.06], [8.22, 2.25, 3.34], [3.63, 8.5, 10.13], [2.35, 0.8, 0.0], [3.52, 11.55, 9.66], [2.22, 6.47, 0.98], [6.12, 1.01, 1.95], [0.13, 1.46, 3.9], [2.69, 1.16, 2.58], [9.21, 0.38, 6.19], [8.62, 5.15, 4.4], [0.76, 4.7, 5.17], [10.97, 7.59, 3.73], [4.57, 10.67, 0.62], [4.54, 8.39, 4.07], [11.39, 10.73, 6.98], [2.82, 6.53, 5.0], [5.56, 10.69, 6.8], [2.38, 1.38, 7.6], [10.44, 9.98, 9.65], [2.12, 11.05, 4.67], [9.57, 1.89, 8.41], [7.11, 1.21, 7.56], [10.6, 2.78, 11.02], [5.18, 4.29, 10.95]], "Si": [[8.64, 1.59, 7.12], [2.32, 1.91, 1.17], [3.18, 2.45, 6.66], [1.42, 5.96, 11.32], [1.99, 8.8, 10.29], [6.59, 5.08, 10.68], [9.53, 8.77, 8.88], [4.39, 6.9, 4.68], [11.38, 3.63, 0.53]]}}, "density": {"method": "The volume that VASP's r²SCAN+rVV10 gave after the learned potential's quench.", "known_error": "It was 4% from the measured density (root mean square) in 45 oxide glasses and dense films.", "g_per_cm3": 4.14}, "thermal_conductivity": {"method": "Calculated by the harmonic theory of Allen and Feldman, in r²SCAN+rVV10 without spin, by our plane-wave PAW DFT code. That relaxed the cell's atoms again at its volume, to 0.003 eV/Å, and found its force constants by perturbation theory, at 500 eV and Γ. They were interpolated to 4×4×4 wavevectors, with the long-ranged forces of the Born charges. A mode's diffusivity sums its couplings to the others by the heat flux, and we gave that sum's delta function a Gaussian's standard deviation of 1.2 meV, which is four spacings of the lower half of the modes. The modes have Bose–Einstein statistics, and the structure is frozen at every temperature. Anharmonicity, the long free paths of sound waves, any electrons' heat and a film's interfaces are left out.", "known_error": "It usually reads low, and it failed its check on films. For about 55 bulk oxide glasses at room temperature, it gave a median 0.8 of the measured value, and 0.65 to 1.1 for eight in ten. About a quarter of those were measured as diffusivities, which we multiplied by our own heat capacities. For 19 oxide and nitride films the median was 0.8 too, but that range was 0.5 to 1.6, and it predicted the changes between one laboratory's films no better than assuming none. In–Zn and In–Ga–Zn oxides read 0.45 to 0.75, and no oxide of Hf or Zr could be checked. Other temperatures are nearly unchecked, and the cold values can be much lower still, as Si₃N₄'s was at 100 K.", "at_300_k_w_per_m_k": 0.547, "along_x_y_and_z_at_300_k_w_per_m_k": [0.54, 0.557, 0.543], "by_temperature_w_per_m_k": {"100 K": 0.299, "150 K": 0.396, "200 K": 0.464, "250 K": 0.512, "300 K": 0.547, "400 K": 0.591, "500 K": 0.616, "600 K": 0.632}}, "dielectric_response": {"method": "Perturbation theory in r²SCAN+rVV10 by our DFT code, on a shifted 2×2×2 mesh, with the ions' part from the harmonic modes at Γ. One soft mode can dominate that part in a cell.", "known_error": "These weren't themselves checked against measurements. In 356 oxide cells both constants were a median 2% above those of a method in VASP, whose static constant erred by about 25% against measured oxides. That one was 1.6 to 1.8 times too high for five of nine films with much La or Zr, and only 0.4 to 0.6 of the four highest measured constants, those of Nb₂O₅, SrTa₂O₆, LaLuO₃ and a bismuth borate.", "electronic_dielectric_constant": 3.37, "static_dielectric_constant": 14.2, "mean_born_charges_e": {"Al": 2.54, "B": 1.46, "Ba": 2.63, "N": -2.32, "O": -2.06, "Si": 3.01}}, "notes_on_the_results": {"caution": ["In this cell, as last relaxed in r²SCAN+rVV10 by our DFT code, boron has only two neighbours within 2 Å at 3 of 4 sites. The learned potential's fast quench often leaves such atoms, which a real glass needn't have. In r²SCAN+rVV10, cells with them typically have a harmonic mode at 1,800 to 2,100 cm⁻¹, which cells without them lack."]}, "run_times": ["r²SCAN+rVV10 relaxation, perturbation theory with a field and Allen–Feldman sums in our DFT code (101 atoms): 605 s on 16 vCPUs (AMD EPYC)."]}